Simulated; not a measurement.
{"formula": "C7H10N6O8", "space_group": "C2/c", "property": "Bader charges", "method": {"name": "r²SCAN+rVV10, with Bader's analysis of the density", "program": "our DFT code", "known_error": "In our tests on over 100 crystals, our DFT code's and VASP's mean charges of an element differed by 0.01 e in the median, and by about 0.3 e at most, in perchlorates, where our DFT code's match a calculation with all the electrons."}, "notes": ["Sites are numbered by element in the order of the structure's list, and are given only where an element's atoms differ by 0.05 e or more.", "A Bader charge is not an oxidation state: in a salt it's usually smaller, and in an alloy it also counts how the atoms share the space.", "Our own script averages the atoms' charges, and gives any maximum of the density on a bond between two like atoms of a non-metal or metalloid to those atoms.", "The remaining notes are on the crystal's structure and ground state.", "In a crystal of molecules, the gap in r²SCAN+rVV10 was typically 35 to 45% narrower than by G₀W₀ in our tests."], "structure": {"cell": {"a": 20.55, "b": 8.388, "c": 6.565, "beta": 107.25}, "sites": [["C", "4e", 0, 0.1609, 0.25], ["C", "8f", 0.0531, 0.4084, 0.3686], ["C", "8f", 0.1607, 0.0948, 0.0641], ["C", "8f", 0.2249, 0.1873, 0.1889], ["H", "8f", 0.0413, 0.0573, 0.8463], ["H", "8f", 0.0978, 0.1807, 0.4466], ["H", "8f", 0.1075, 0.3948, 0.9848], ["H", "8f", 0.1475, 0.425, 0.5853], ["H", "8f", 0.256, 0.3735, 0.354], ["O", "8f", 0.1061, 0.1701, 0.9987], ["O", "8f", 0.1694, 0.0515, 0.5361], ["O", "8f", 0.2117, 0.3151, 0.2829], ["O", "8f", 0.2185, 0.3582, 0.8075], ["N", "4e", 0, 0.0055, 0.25], ["N", "4e", 0, 0.4901, 0.25], ["N", "8f", 0.0535, 0.2441, 0.3732], ["N", "8f", 0.1071, 0.4834, 0.4857]], "relaxed_in": "r²SCAN+rVV10", "starting_structure": "a measured one from the Crystallography Open Database"}, "values": {"mean_charges_e": {"C": 1.77, "H": 0.56, "O": -1.25, "N": -1.34}, "charges_of_unlike_sites_e": {"C1": 1.83, "C2": 1.78, "C3": 1.78, "C4": 1.72, "H1": 0.54, "H2": 0.55, "H3": 0.52, "H4": 0.52, "H5": 0.66, "N1": -1.38, "N2": -1.29, "N3": -1.35, "N4": -1.33}, "mean_basin_volumes_Å3": {"C": 4.5, "H": 2.1, "O": 15.8, "N": 15.0}}, "ground_state": {"method": "r²SCAN+rVV10", "program": "our DFT code", "energy_above_hull_meV_per_atom": 73, "magnetic_order": "none"}, "notes_on_the_results": {"notes": ["The remaining notes are on the crystal's structure and ground state.", "Its volume ends 5% smaller than in the measured structure from which it began. The calculation leaves out thermal and zero-point expansion."]}, "run_times": {"this_property": ["Our DFT code, r²SCAN+rVV10 single point with Bader charges (62 atoms, 75 k-points): 32 s on 16 vCPUs (Intel Xeon)."]}}